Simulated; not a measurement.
{"formula": "Cd5TeS4", "space_group": "I-4m2", "property": "Pockels effect", "method": {"name": "r²SCAN perturbation theory for χ⁽²⁾, the Raman tensors and the Born charges, and r²SCAN+rVV10 finite displacements for the vibrations at Γ, in a clamped cell at 0 K and at low optical frequency", "program": "The DFT code, with our own scripts for combining those by Veithen, Gonze and Ghosez's formula", "known_error": "In our tests on three crystals whose gaps in r²SCAN are under 1.5 eV, CdSe's r was 0.9 times the measured one, GaAs's 1.4 times, and CuCl's had the wrong sign."}, "notes": ["r is in Voigt's notation, with x, y and z along a, b and c. Symmetry gives the entries that aren't listed, and all change sign in the inverted crystal.", "Each largest value is over all polarisations of the light and directions of the field. The field's sense, which isn't given, is the one that makes r positive, and its parts' signs follow that.", "A field E changes the refractive index n by −n³rE/2.", "The values leave out spin–orbit coupling.", "The remaining notes are on the crystal's structure and ground state.", "Without spin–orbit coupling, a narrow gap in r²SCAN+rVV10 of a compound of Sb, Te, Hg or Tl can be too wide as well as too narrow.", "With spin–orbit coupling a gap in r²SCAN+rVV10 is usually too narrow, so it needn't be nearer the real one than the gap without."], "caution": "The crystal's structure or ground state is in some doubt; see the notes after the results.", "values": {"largest_r_pm_per_V": 3.56, "largest_n3r_pm_per_V": 52.7, "largest_n3r_over_the_permittivity_along_the_field_pm_per_V": 5.51, "of_the_largest_r": {"light_polarised": "at θ = 54° from z and φ = 0° from x", "field": "at θ = 57° from z and φ = 0° from x", "electrons_part_pm_per_V": 2.44, "ions_part_pm_per_V": 1.12, "clamped_permittivity_along_the_field": 9.56, "vibrations_that_give_most": [{"frequency_cm-1": 236, "part_pm_per_V": 0.64, "kinetic_energy": "79% on S and 20% on Cd"}, {"frequency_cm-1": 232, "part_pm_per_V": 0.35, "kinetic_energy": "80% on S and 17% on Cd"}]}, "r_pm_per_V": {"r51": 3.13, "r13": 2.99}, "electrons_parts_pm_per_V": {"r51": 2.13, "r13": 2.07}, "ions_parts_pm_per_V": {"r51": 1.0, "r13": 0.92}, "refractive_indices_for_light_polarised": {"across c": 2.466, "along c": 2.432}}, "structure": {"cell": {"a": 4.256, "c": 29.538}, "sites": [["Cd", "2a", 0, 0, 0], ["Cd", "4e", 0, 0, 0.1896], ["Cd", "4e", 0, 0, 0.4056], ["Te", "2c", 0, 0.5, 0.25], ["S", "4f", 0, 0.5, 0.0472], ["S", "4f", 0, 0.5, 0.6418]], "relaxed_in": "r²SCAN+rVV10", "starting_structure": "a calculated one from the Materials Project"}, "ground_state": {"method": "r²SCAN+rVV10", "program": "dft", "energy_above_hull_meV_per_atom": 23, "magnetic_order": "none"}, "notes_on_the_results": {"notes": ["The electrons' response keeps r²SCAN's own gap, which is about 1.0 eV on its k-mesh, though a mesh can miss the band edges. The cell is clamped, as above its acoustic resonances, so the part that a piezoelectric strain adds is left out.", "The product n³r is largest for about the same light and field as r.", "The ratio of n³r to the clamped permittivity along the field is largest for about the same light and field as r.", "The remaining notes are on the crystal's structure and ground state.", "Learned potentials relaxed some other structures of this formula and put them higher, and DFT didn't calculate them, so one may still be lower."]}, "run_times": {"this_property": ["r²SCAN DFPT Raman tensors and χ⁽²⁾ with their ground state (10 atoms, 49 k-points, 648-point k-mesh for the density and further k-points of its own for the field's response): 11 min on 16 vCPUs (AMD EPYC).", "r²SCAN+rVV10 finite-difference Γ-point phonons with their ground state (10 atoms, 100 k-points): 87 s on 16 vCPUs (AMD EPYC).", "r²SCAN DFPT permittivity and Born charges with their ground state (10 atoms, 100 k-points, 675-point k-mesh for the density and further k-points of its own for the field's response): 73 s on 16 vCPUs (AMD EPYC).", "Together these used 3.6 vCPU-hours."]}}